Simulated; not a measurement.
{"formula": "YSc2N3", "space_group": "P-3m1", "property": "point defect", "of": {"defect": "Zr on Sc's site"}, "method": {"name": "DD-RSH-CAM supercell at one k-point, with the atoms held where r²SCAN left them after a search in PBEsol, and corrected for its size", "program": "VASP 6.6.1, with our DFT code for the band gap and the permittivities, and pydefect 0.10.1 for the correction", "known_error": "Seventeen donors' levels were 0.19 eV from measured ones on average, but the six deeper than 0.1 eV were 0.4 off and the worst 1.7."}, "notes": ["Charges from +1 to −1 were calculated, in a supercell of 54 atoms whose images lie 9.8 Å apart. There, at one mean-value k-point, away from Γ, VASP relaxed nine defect structures with PBEsol, and then, with r²SCAN, the best at each charge that the defect held. A relaxation stops, often at its first step in the second functional, once it is predicted to gain under 4 meV more in the first or 8 meV in the second, and that gain is counted. One that runs out of steps may have up to 50 meV left. The size correction (after Kumagai and Oba) uses a static permittivity of 59.", "Only the nearest neighbours are listed, so longer bonds may be left out.", "A shallow level's depth isn't the hybrid's own, since the model takes its mass and permittivity from the study in r²SCAN."], "caution": "Some of these results are doubtful; see the notes after them.", "values": {"host_band_gap_eV": 0.92, "stable_charges": [1, 0], "transition_levels": [{"charges": "+1/0", "above_valence_band_eV": 0.92, "below_conduction_band_eV": 0.0, "kind": "shallow donor"}]}, "structure": {"cell": {"a": 3.278, "c": 8.029}, "sites": [["Y", "1a", 0, 0, 0], ["Sc", "2d", "1/3", "2/3", 0.3404], ["N", "1b", 0, 0, 0.5], ["N", "2d", "1/3", "2/3", 0.8198]], "relaxed_in": "r²SCAN", "starting_structure": "a calculated one from the Open Quantum Materials Database"}, "ground_state": {"method": "r²SCAN", "program": "our DFT code", "energy_above_hull_meV_per_atom": 54, "magnetic_order": "none"}, "notes_on_the_results": {"notes": ["VASP then ran DD-RSH-CAM on two of the defect's structures and on the perfect cell, with the atoms held. Those are the states that were stable in r²SCAN or might become so, with any other spin that lay lowest in PBEsol but that neither of the two could hold, and the hybrid hasn't tested any other charge. The valence-band top is the perfect cell's highest level, moved by r²SCAN's step from its k-point to the true top, and the gap of 0.9 eV is DD-RSH-CAM's by our DFT code. DD-RSH-CAM's share of exact exchange falls from 100% at short range to 10% at long range, which is the inverse of the crystal's electronic permittivity, and is half way between at 0.3 Å.", "As the Fermi level rises through the gap, the defect's charge goes from +1 to 0. (+1/0) is shallow: no deeper state of its electron was found, and a hydrogen-like model with a calculated band mass of 0.24 free-electron masses binds it by under 0.01 eV. No negative state was found to be stable in the gap.", "Counting from the valence-band top, the study from r²SCAN's energies, in HSE06's gap of 0.9 eV, has (+1/0) shallow, under 0.01 eV from the conduction-band bottom by a hydrogen-like model.", "At a charge of +1, it has 6 N at 2.26 Å, where Sc had 6 N at 2.29 Å.", "In DD-RSH-CAM some of the charge is in a band at a charge of 0, so that state is left out.", "Where Zr has a partly filled d or f shell, its levels are less sure, since its structures and spins come from semilocal functionals, and a hybrid too can misplace such a shell. At a charge of −1 the extra electrons spread widely from each of the search's usual starting structures that settled in PBEsol, whose conduction band lies too low. So three distorted starting structures were relaxed again at a k-point where that band lies 0.16 eV higher. None gave a settled structure with those electrons localised in the gap. A DX centre isn't ruled out.", "These further numbers aren't settled. A state at a charge of 0 isn't counted, since some of the charge is in a band. If it is counted, then by DD-RSH-CAM's own states, at +1 and 0, (+1/0) lies 1.05 eV inside the conduction band. The energy of so spread an electron depends on the cell. At its one k-point, the perfect crystal's lowest empty level lies 1.40 eV above the conduction-band bottom, and the electron gains up to 0.21 eV by exchange with itself.", "The remaining notes are on the crystal's structure and ground state.", "In r²SCAN, a gap as narrow as this crystal's is often half the real one, or less."]}, "run_times": {"this_property": ["Our DFT code, r²SCAN DFPT permittivity and Born charges with their ground state (6 atoms, 400 k-points, 1,176-point k-mesh for the density and further k-points of its own for the field's response): 17 s on 16 vCPUs (AMD EPYC).", "Our DFT code, RPA@r²SCAN dielectric matrix at one q-point with its ground state (6 atoms, 9 k-points, 671 empty bands, 150 eV screening cutoff): 7 s on 4 vCPUs (AMD EPYC).", "Our DFT code, DD-RSH-CAM single point (6 atoms, 243 k-points): 18 s on 16 vCPUs (AMD EPYC).", "Our DFT code, DD-RSH-CAM's screened stand-in single point with band energies (6 atoms, 243 k-points, bands at 1 k-point): 28 s on 16 vCPUs (AMD EPYC).", "Our DFT code, r²SCAN single point (6 atoms, 144 k-points): 7 s on 4 vCPUs (Intel Xeon Platinum 8488C).", "Our DFT code, HSE06 single point with band energies (6 atoms, 243 k-points, bands at 1 k-point): 19 s on 16 vCPUs (AMD EPYC).", "Our DFT code, r²SCAN single point with band energies (6 atoms, 243 k-points, bands at 4 k-points): 4 s on 4 vCPUs (Intel Xeon 6975P-C).", "Our DFT code, r²SCAN DFPT Γ-point phonons, permittivity and Born charges with their ground state (6 atoms, 400 k-points, 1,176-point k-mesh for the density and further k-points of its own for the field's response): 26 s on 16 vCPUs (AMD EPYC).", "pydefect, finite-size charge corrections, 9 runs: 2 s each on 4 vCPUs, summing to 18 s.", "Its runs, timed or not, include those on the perfect crystal, and the semilocal search for the defect's structures."]}}